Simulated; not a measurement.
{"formula": "Ti3AlC", "space_group": "Cmcm", "property": "Bader charges", "method": {"name": "r²SCAN, with Bader's analysis of the density", "program": "our DFT code", "known_error": "In our tests on over 100 crystals, our DFT code's and VASP's mean charges of an element differed by 0.01 e in the median, and by about 0.3 e at most, in perchlorates, where our DFT code's match a calculation with all the electrons."}, "notes": ["Sites are numbered by element in the order of the structure's list, and are given only where an element's atoms differ by 0.05 e or more.", "A Bader charge is not an oxidation state: in a salt it's usually smaller, and in an alloy it also counts how the atoms share the space.", "Our own script averages the atoms' charges, and gives any maximum of the density on a bond between two like atoms of a non-metal or metalloid to those atoms.", "Electrons between the atoms, as in an electride, count as an atom's unless the density has a maximum there."], "structure": {"cell": {"a": 3.11, "b": 10.825, "c": 8.527}, "sites": [["Ti", "4c", 0, 0.0335, 0.25], ["Ti", "8f", 0, 0.3728, 0.0354], ["Al", "4c", 0, 0.7502, 0.25], ["C", "4a", 0, 0, 0]], "relaxed_in": "r²SCAN", "starting_structure": "a calculated one from the Open Quantum Materials Database"}, "values": {"mean_charges_e": {"Ti": 1.2, "Al": -1.42, "C": -2.18}, "charges_of_unlike_sites_e": {"Ti1": 1.12, "Ti2": 1.24}, "mean_basin_volumes_Å3": {"Ti": 11.5, "Al": 23.4, "C": 13.7}}, "ground_state": {"method": "r²SCAN", "program": "our DFT code", "energy_above_hull_meV_per_atom": 0, "magnetic_order": "none"}, "run_times": {"this_property": ["Our DFT code, r²SCAN single point with Bader charges (10 atoms, 648 k-points): 29 s on 4 vCPUs (AMD EPYC)."]}}